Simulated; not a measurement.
{"formula": "K2LiCoCl6", "space_group": "P-3m1", "property": "relaxed structure and formation energy", "method": {"name": "r²SCAN+U+rVV10 (U = 2.3 eV on Co)", "program": "dft", "known_error": "On oxides and halides with a U in our tests, it missed measured formation enthalpies by 0.03 eV per atom and volumes by 2% on average. Its competing phases and elements may have used any of our builds. Put on one zero, their energies agreed within 0.13 meV per atom in nine of ten, but about one magnetic run in fifty ended in another state."}, "notes": ["A learned potential took the relaxation's first steps, and DFT finished it. No distortion of lower symmetry was looked for, except any that an order of spins or orbitals brings, so the crystal may be unstable against one.", "The hull is built from a list of measured and predicted phases of these elements, in the same method. Most of those were relaxed by a learned potential and then loosely by DFT, which in a few left the potential's cell as it was.", "The energies of the metals with a U, and of O₂, F₂ and Cl₂, each have a shift that is fitted to measured formation enthalpies.", "The formation energy is relative to bcc K, bcc Li, Co's fitted energy and Cl₂'s fitted energy.", "Our list of phases has no other structure of this formula, so none was compared.", "In a compound of low-spin Fe, Co or Ni without moments, the gap in r²SCAN+U+rVV10 can be too wide as well as too narrow."], "values": {"formation_energy_eV_per_atom": -1.616, "energy_above_hull_meV_per_atom": 38, "band_gap_eV": 2.17, "gap_is_direct": false, "least_direct_gap_eV": 2.4, "density_g_per_cm3": 2.6, "volume_Å3_per_atom": 22.79, "magnetic_order": "none", "dimensions_of_bonding": 3, "is_polar": false, "nearest_neighbours_Å": {"Co–Cl": 2.27, "Li–Cl": 2.46, "K–Cl": 3.28}, "neighbours": {"K": "12 Cl (3 at 3.28, 6 at 3.35 and 3 at 3.86 Å) [KCl₁₂ anticuboctahedron]", "Li": "6 Cl at 2.46 Å [LiCl₆ octahedron, angles 81 to 99°]", "Co": "6 Cl at 2.27 Å [CoCl₆ octahedron]", "Cl": "1 Co at 2.27 Å, 1 Li at 2.46 Å and 4 K (1 at 3.28, 2 at 3.35 and 1 at 3.86 Å)"}, "shortest_distances_of_other_pairs_Å": {"Li–Co": 2.94}, "lowest_mixture_of_other_formulas": [{"formula": "KCoCl3", "space_group": "Pnma", "share_of_atoms": 0.5, "formation_energy_eV_per_atom": -1.556, "structure_is_by_analogy": true}, {"formula": "KCl3", "space_group": "Pnma", "share_of_atoms": 0.2, "formation_energy_eV_per_atom": -1.197, "structure_is_from": "our own calculations"}, {"formula": "LiCl", "space_group": "Fm-3m", "share_of_atoms": 0.2, "formation_energy_eV_per_atom": -2.07, "structure_is_from": "the Materials Project"}, {"formula": "KCl", "space_group": "Fm-3m", "share_of_atoms": 0.1, "formation_energy_eV_per_atom": -2.232, "structure_is_from": "the Materials Project"}], "energy_above_that_mixture_meV_per_atom": 38}, "structure": {"cell": {"a": 6.694, "c": 5.875}, "sites": [["K", "2d", "1/3", "2/3", 0.2834], ["Li", "1a", 0, 0, 0], ["Co", "1b", 0, 0, 0.5], ["Cl", "6i", 0.1592, 0.8408, 0.7242]], "relaxed_in": "r²SCAN+U+rVV10 (U = 2.3 eV on Co)", "before_relaxation": {"source": "a calculated one, made by putting other elements into a structure from the Materials Project or the Crystallography Open Database and relaxing it with the learned potential PET-OMat", "space_group": "P-3m1", "cell": {"a": 6.908, "c": 6.112}, "sites": [["K", "2d", "1/3", "2/3", 0.3166], ["Li", "1a", 0, 0, 0], ["Co", "1b", 0, 0, 0.5], ["Cl", "6i", 0.1538, 0.8462, 0.7193]]}}, "notes_on_the_results": {"notes": ["Through its 6 Cl, Li shares faces with 2 Co. Through its 6 Cl, Co shares faces with 2 Li. That count leaves out K.", "No lower state came from starting with parallel or opposed spins.", "Occupations of the d shells' natural orbitals, out of 1 for each spin, with U = 2.3 eV on Co: Co, 1.00 × 2, 0.99, 0.38 × 2 in both spins.", "A run that starts from free atoms' orbitals, with high parallel spins, ends instead in another insulating state with moments of 2.9 μB. That lies 61 meV per atom above the lowest state that a search of the orbitals finds, with both on a starting guess that a learned potential had relaxed and DFT hadn't.", "The band gap is indirect, from Γ to L. The least direct gap lies at L."]}, "run_times": {"relaxation_and_ground_state": ["r²SCAN+U+rVV10 single point, 9 runs (10 atoms): from 7 s to 59 s (both of those: 48 k-points, spin-polarised) on 4 vCPUs, summing to 3.6 min.", "r²SCAN+U+rVV10 single point, 3 runs (20 atoms, spin-polarised, light settings): from 18 s to 22 s (both of those: 72 k-points) on 16 vCPUs (Intel Xeon), summing to 60 s.", "r²SCAN+U+rVV10 search for the lowest filling of the orbitals, 2 runs (10 atoms, 18 k-points, spin-polarised, light settings): 4.2 to 4.5 min each on 4 vCPUs.", "r²SCAN+U+rVV10 relaxation (10 atoms, 48 k-points, 6 steps): 23 s on 4 vCPUs (AMD EPYC).", "r²SCAN+U+rVV10 single point with band energies (10 atoms, 180 k-points, bands at 53 k-points): 5 s on 16 vCPUs (AMD EPYC).", "r²SCAN+U+rVV10 single point with band energies, 2 runs (10 atoms, 180 k-points): 8 s (bands at 15 k-points) and 21 s (bands at 27 k-points) on 4 vCPUs.", "Together these used 70 vCPU-minutes."]}}